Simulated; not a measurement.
{"formula": "LuNi2Sn", "space_group": "Fm-3m", "property": "Bader charges", "method": {"name": "r²SCAN, with Bader's analysis of the density", "program": "our DFT code", "known_error": "In our tests on over 100 crystals, our DFT code's and VASP's mean charges of an element differed by 0.01 e in the median, and by about 0.3 e at most, in perchlorates, where our DFT code's match a calculation with all the electrons."}, "notes": ["A Bader charge is not an oxidation state: in a salt it's usually smaller, and in an alloy it also counts how the atoms share the space.", "Our own script averages the atoms' charges, and gives any maximum of the density on a bond between two like atoms of a non-metal or metalloid to those atoms.", "Electrons between the atoms, as in an electride, count as an atom's unless the density has a maximum there.", "The values leave out spin–orbit coupling.", "The remaining notes are on the crystal's structure and ground state.", "A real form can lie above another if it is made at high pressure or temperature. DFT can also misrank two forms, as r²SCAN puts rutile above anatase, and hcp Co above bcc."], "caution": "The crystal's structure or ground state is in some doubt; see the notes after the results.", "structure": {"cell": {"a": 6.342}, "sites": [["Lu", "4a", 0, 0, 0], ["Ni", "8c", 0.25, 0.25, 0.25], ["Sn", "4b", 0.5, 0.5, 0.5]], "relaxed_in": "r²SCAN", "starting_structure": "a measured one from the Crystallography Open Database"}, "values": {"mean_charges_e": {"Lu": 1.5, "Ni": -0.65, "Sn": -0.21}, "mean_basin_volumes_Å3": {"Lu": 13.3, "Ni": 15.1, "Sn": 20.2}}, "ground_state": {"method": "r²SCAN", "program": "our DFT code", "energy_above_hull_meV_per_atom": 40, "magnetic_order": "none"}, "notes_on_the_results": {"notes": ["The remaining notes are on the crystal's structure and ground state.", "The crystal lies 40 meV per atom above another structure of this formula, one from OQMD in space group P6_3/mmc."]}, "run_times": {"this_property": ["Our DFT code, r²SCAN single point with Bader charges (4 atoms, 15×15×15 k-mesh): 17 s on 4 vCPUs (AMD EPYC)."]}}